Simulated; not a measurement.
{"formula": "LiCa3RuO6", "space_group": "R-3c", "property": "electronic permittivity and Born charges", "method": {"name": "HSE06 perturbation theory, with the ions held, on the structure from r²SCAN, in its magnetic order", "program": "dft", "known_error": "In our tests of HSE06 on 15 magnetic insulators, beside four in which it gave no value or didn't finish, the electronic permittivity was typically 6% from the measured one, and no crystal's mean error was much over 10%, except in two compounds of Eu, whose values were 20 and 51% too high, but no tested crystal had a moment on a 4d or 5d metal."}, "notes": ["The indices and the reflectance, at normal incidence, hold well below the gap and above the vibrations, and the polarisability is by Clausius and Mossotti's relation. A single permittivity is a mean over directions, and the single index and the reflectance follow from the mean electronic permittivity. The principal indices are listed lowest first, and the birefringence is their spread.", "Tensors have x along a and y in the plane of a and b, and a Born tensor is that of the atom at its site's listed position, with a row for each direction of the field.", "The structure's stability wasn't tested in HSE06.", "The remaining notes are on the crystal's structure and ground state.", "r²SCAN can choose the wrong magnetic order, or give one to a crystal that really has none."], "caution": "The crystal's structure or ground state is in some doubt; see the notes after the results.", "values": {"electronic_permittivity": 4.41, "refractive_index": 2.1, "principal_refractive_indices": [2.09, 2.105, 2.105], "birefringence": 0.015, "reflectance_below_the_gap": 0.126, "electronic_polarisability_Å3_per_formula_unit": 16.7, "electronic_permittivity_tensor": [[4.43, 0, 0], [0, 4.43, 0], [0, 0, 4.37]], "born_charges_e": [{"site": "Li", "mean": 0.98, "tensor": [[0.62, 0, 0], [0, 0.62, 0], [0, 0, 1.7]]}, {"site": "Ca", "mean": 2.58, "tensor": [[2.61, 0, 0], [0, 2.85, 0.51], [0, 0.41, 2.3]]}, {"site": "Ru", "mean": 5.59, "tensor": [[5.63, 0.22, 0], [-0.22, 5.63, 0], [0, 0, 5.52]]}, {"site": "O", "mean": -2.39, "tensor": [[-1.93, 0.66, -0.42], [0.44, -2.88, 0.94], [-0.46, 1.03, -2.35]]}]}, "structure": {"cell": {"a": 9.213, "c": 10.705}, "sites": [["Li", "6a", 0, 0, 0.25], ["Ca", "18e", 0.3567, 0, 0.25], ["Ru", "6b", 0, 0, 0], ["O", "36f", 0.0281, 0.1842, 0.3939]], "relaxed_in": "r²SCAN", "starting_structure": "a calculated one from the Materials Project"}, "ground_state": {"method": "r²SCAN", "program": "dft", "energy_above_hull_meV_per_atom": 0, "magnetic_order": "antiferromagnetic"}, "notes_on_the_results": {"notes": ["The remaining notes are on the crystal's structure and ground state.", "Without a U, the gap in r²SCAN of a compound with moments on an open d shell can be several times too narrow.", "The ground state leaves out spin–orbit coupling, which is strong on Ru, and can change or remove the moments, and with them the order and any gap."]}, "run_times": {"this_property": ["HSE06 single point (22 atoms, 3×3×3 k-mesh, spin-polarised): 25 s on 16 vCPUs (AMD EPYC).", "HSE06 DFPT permittivity and Born charges with their ground state (22 atoms, 3×3×3 k-mesh, further k-points of its own for the field's response, spin-polarised): 3.2 min on 32 vCPUs (AMD EPYC).", "Together these used 1.8 vCPU-hours."]}}